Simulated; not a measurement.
{"formula": "MnFe4Si3", "space_group": "Amm2", "property": "relaxed structure and formation energy", "method": {"name": "r²SCAN", "program": "dft", "known_error": "On magnetic metals in our tests, it missed measured formation enthalpies by 0.08 eV per atom and volumes by 2% on average. Its competing phases and elements may have used one too. Put on one zero, their energies agreed within 0.13 meV per atom in nine of ten, but about one magnetic run in fifty ended in another state."}, "notes": ["A learned potential took the relaxation's first steps, and DFT finished it. No distortion of lower symmetry was looked for, except any that an order of spins or orbitals brings, so the crystal may be unstable against one.", "The hull is built from a list of measured and predicted phases of these elements, in the same method. Most of those were relaxed by a learned potential and then loosely by DFT, which in a few left the potential's cell as it was.", "In our tests the cohesive energies of 22 transition metals missed by 0.4 eV per atom on average, and a compound carries its elements' errors in proportion.", "The states at the Fermi level are averaged over about 0.1 eV.", "A label such as Fe1 counts that element's sites, in the structure's order.", "The formation energy is relative to antiferromagnetic δ-Mn (lower in r²SCAN than its usual form), ferromagnetic bcc Fe and diamond Si.", "The relaxed crystal is itself among the listed phases, one from the Materials Project.", "r²SCAN puts the magnetic metals Cr, Fe and Co too low in energy beside many of their compounds, so one that has been made can seem unstable, most of all where that element is among its competing phases. In our tests, the formation energies of CoSb, Co₂P, Zr₂Co, HfCo₂, FeGe, FeSi and Cr₃Si lay about 0.1 to 0.2 eV per atom above measured ones, but those of Pt's alloys with Cr or Fe (CrPt₃, FePt, FePt₃ and Fe₃Pt) lay about as far below.", "r²SCAN can give a metal moments that are too large, or that the real one lacks, and can choose the wrong order."], "caution": "Some of these results are doubtful; see the notes after them.", "structure": {"cell": {"a": 4.657, "b": 11.616, "c": 6.865}, "sites": [["Mn", "4d", 0, 0.1154, 0], ["Fe", "2a", 0, 0, 0.3623], ["Fe", "2b", 0.5, 0, 0.8619], ["Fe", "4e", 0.5, 0.1156, 0.2344], ["Fe", "8f", 0.2491, 0.17, 0.6163], ["Si", "2a", 0, 0, 0.7073], ["Si", "2b", 0.5, 0, 0.5132], ["Si", "4d", 0, 0.198, 0.3204], ["Si", "4e", 0.5, 0.1977, 0.9156]], "relaxed_in": "r²SCAN", "before_relaxation": {"source": "a calculated one from the Materials Project", "space_group": "Amm2", "cell": {"a": 4.69, "b": 11.597, "c": 6.772}, "sites": [["Mn", "4d", 0, 0.1144, 0], ["Fe", "2a", 0, 0, 0.3526], ["Fe", "2b", 0.5, 0, 0.8686], ["Fe", "4e", 0.5, 0.1196, 0.2352], ["Fe", "8f", 0.2496, 0.1682, 0.6166], ["Si", "2a", 0, 0, 0.7079], ["Si", "2b", 0.5, 0, 0.5091], ["Si", "4d", 0, 0.1989, 0.3184], ["Si", "4e", 0.5, 0.1974, 0.9179]]}}, "values": {"formation_energy_eV_per_atom": -0.274, "energy_above_hull_meV_per_atom": 15, "cohesive_energy_eV_per_atom": 4.76, "band_gap_eV": 0.0, "states_at_fermi_level_per_eV_per_atom": 0.6, "unenhanced_sommerfeld_coefficient_mJ_per_K2_per_mol_of_atoms": 1.41, "density_g_per_cm3": 6.49, "volume_Å3_per_atom": 11.6, "magnetic_order": "ferromagnetic", "kind_of_order_is_decided_in_this_method": false, "net_moment_μB_per_formula_unit": 10.48, "dimensions_of_bonding": 3, "is_polar": true, "nearest_neighbours_Å": {"Fe–Fe": 2.32, "Fe–Si": 2.32, "Mn–Si": 2.4}, "neighbours": {"Mn": "5 Si at 2.40 to 2.58 Å, 1 Mn at 2.68 Å and 9 Fe at 2.83 to 2.95 Å", "Fe1": "5 Si (2 at 2.32, 1 at 2.37 and 2 at 2.55 Å), 2 Mn at 2.83 Å and 8 Fe (4 at 2.83 and 4 at 2.88 Å)", "Fe2": "5 Si (2 at 2.33, 1 at 2.39 and 2 at 2.56 Å), 6 Fe (4 at 2.85 and 2 at 2.89 Å) and 4 Mn at 2.85 Å", "Fe3": "5 Si at 2.34 to 2.59 Å, 8 Fe at 2.69 to 2.94 Å and 2 Mn at 2.83 Å", "Fe4": "6 Fe (2 at 2.32 to 2.34 and 4 at 2.85 to 2.94 Å), 6 Si at 2.36 to 2.40 Å and 2 Mn at 2.86 and 2.95 Å", "Si1 and Si3": "7 Fe at 2.32 to 2.59 Å, 2 Mn at 2.40 to 2.49 Å and 2 Si at 2.68 to 2.70 Å", "Si2": "9 Fe at 2.34 to 2.55 Å and 2 Si at 2.68 Å", "Si4": "7 Fe at 2.33 to 2.50 Å, 2 Mn at 2.58 Å and 2 Si at 2.70 Å"}, "lowest_mixture_of_other_formulas": [{"formula": "FeSi", "space_group": "P2_13", "share_of_atoms": 0.375, "formation_energy_eV_per_atom": -0.276, "structure_is_from": "the Materials Project"}, {"formula": "MnFeSi", "space_group": "Pnma", "share_of_atoms": 0.375, "formation_energy_eV_per_atom": -0.352, "structure_is_by_analogy": true}, {"formula": "Fe3Si", "space_group": "Pm-3n", "share_of_atoms": 0.25, "formation_energy_eV_per_atom": -0.217, "structure_is_from": "our own calculations"}], "energy_above_that_mixture_meV_per_atom": 15}, "measured": ["Measured on MnFe4Si3 (alloy, P63/mcm): saturation moment per atom 0.9523 μB (20 K, vibrating-sample magnetometry)."], "notes_on_the_results": {"notes": ["The Fe₃Si in the mixture lies 15 meV per atom below a measured form, which is in space group Fm-3m (COD 9015475).", "Another structure of this formula, one from our own calculations in space group Im-3m, lies 29 meV per atom above the crystal.", "The magnetic order is undecided, since the lowest states are too close to rank with confidence."]}, "run_times": {"relaxation_and_ground_state": ["The learned potential PET-OMat, first guess at the structure, which DFT may not use (16 atoms): 11 s on 4 vCPUs (Intel Xeon).", "r²SCAN single point, 23 runs (spin-polarised): from 20 s (16 atoms, 48 k-points) to 2.9 min (16 atoms, 252 k-points, light settings) on 4 vCPUs, summing to 26 min.", "r²SCAN single point, 21 runs (spin-polarised): from 14 s (16 atoms, 252 k-points, light settings) to 68 s (32 atoms, 144 k-points, light settings) on 16 vCPUs, summing to 11 min.", "r²SCAN single point (32 atoms, 240 k-points, spin-polarised): 5 s on one H100 GPU.", "r²SCAN relaxation, 2 runs (spin-polarised): 3.9 min (32 atoms, 96 k-points, 11 steps) and 5.1 min (16 atoms, 252 k-points, 7 steps) on 4 vCPUs (AMD EPYC).", "r²SCAN relaxation (32 atoms, 96 k-points, spin-polarised, 7 steps): 90 s on 16 vCPUs (AMD EPYC).", "r²SCAN single point (16 atoms, 252 k-points, spin-polarised, light settings): 5.1 min on 16 vCPUs (AMD EPYC).", "r²SCAN single point with band energies (16 atoms, 480 k-points, bands at 211 k-points, spin-polarised): 5.3 min on 4 vCPUs (Intel Xeon Platinum 8488C).", "Together these used 7.4 vCPU-hours and 5 s of an H100."]}}